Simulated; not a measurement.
{"formula": "Ag2V4O11", "space_group": "C2/m", "property": "Seebeck coefficient against doping and temperature", "of": {"carriers": "holes"}, "method": {"name": "Boltzmann equation at a constant relaxation time, on r²SCAN's bands with spin–orbit coupling", "program": "The DFT code and BoltzTraP2 26.3.1", "known_error": "In our tests on 18 doped crystals with gaps under 1 eV in r²SCAN, it missed 76 measured coefficients by 24 μV/K in the median, and nine in ten by under 100."}, "notes": ["BoltzTraP2 interpolated the bands from 214 k-points that symmetry leaves distinct, and misses further points near the edges by about 1 meV.", "Each mass is that of one parabolic band with as many holes and the same conductivity or Seebeck coefficient. Those are of the holes alone, and count the undoped crystal's own among them.", "While one sign of carrier conducts, the coefficient depends on how the relaxation time changes with energy, and not on its length. The second set of values has scattering in proportion to the density of states, which in doped crystals missed measurements by more, nearly always falling short, and sometimes had the wrong sign.", "Doping only moves the Fermi level in the static crystal's bands, which is crude at 10²¹ per cm³. Phonon drag and polarons are left out, and whether the crystal can be so doped or so heated isn't calculated.", "The remaining notes are on the crystal's structure and ground state.", "r²SCAN puts Cu's and Ag's filled d levels too high, so such a compound's gap is typically 0.8 to 1.5 eV too narrow, and can close."], "caution": "Some of these results are doubtful; see the notes after them.", "structure": {"cell": {"a": 15.271, "b": 3.542, "c": 9.449, "beta": 127.24}, "sites": [["Ag", "4i", 0.1172, 0, 0.7261], ["V", "4i", 0.1461, 0, 0.15], ["V", "4i", 0.3663, 0, 0.5776], ["O", "2a", 0, 0, 0], ["O", "4i", 0.1652, 0, 0.4092], ["O", "4i", 0.1782, 0, 0.0172], ["O", "4i", 0.3187, 0, 0.3584], ["O", "4i", 0.3465, 0, 0.7819], ["O", "4i", 0.5005, 0, 0.3119]], "relaxed_in": "r²SCAN", "starting_structure": "a measured one from the Crystallography Open Database"}, "values": {"net_doping_per_cm3": [1e+18, 1e+19, 1e+20, 1e+21], "seebeck_coefficient_microvolt_per_K": {"300 K": [693, 494, 296, 104], "600 K": [412, 556, 363, 167], "900 K": [-267, -41, 376, 205]}, "seebeck_coefficient_with_scattering_by_density_of_states_microvolt_per_K": {"300 K": [660, 462, 264, 63], "600 K": [59, 515, 331, 135], "900 K": [-469, -364, 302, 191]}, "seebeck_coefficient_by_axis_microvolt_per_K": {"best conducting": {"300 K": [704, 506, 308, 120], "600 K": [284, 564, 374, 178], "900 K": [-350, -160, 372, 214]}, "second": {"300 K": [680, 482, 283, 82], "600 K": [719, 543, 344, 147], "900 K": [496, 524, 384, 188]}, "third": {"300 K": [693, 496, 304, 172], "600 K": [-302, 581, 428, 239], "900 K": [-328, -301, 364, 271]}}, "conductivity_over_relaxation_time_1e18_per_ohm_m_s": {"300 K": [0.0095, 0.095, 0.93, 7.5], "600 K": [0.0075, 0.053, 0.52, 4.4], "900 K": [0.12, 0.1, 0.35, 3.0]}, "conductivity_over_relaxation_time_by_axis_1e18_per_ohm_m_s": {"best conducting": {"300 K": [0.015, 0.15, 1.5, 13], "600 K": [0.015, 0.094, 0.93, 8.1], "900 K": [0.31, 0.25, 0.65, 5.7]}, "second": {"300 K": [0.013, 0.13, 1.3, 9.4], "600 K": [0.0072, 0.064, 0.62, 5.0], "900 K": [0.035, 0.056, 0.37, 3.2]}, "third": {"300 K": [0.00016, 0.0016, 0.015, 0.12], "600 K": [0.00044, 0.0013, 0.012, 0.12], "900 K": [0.013, 0.0089, 0.012, 0.1]}}, "undoped_seebeck_coefficient_microvolt_per_K": {"600 K": -312, "900 K": -287}, "undoped_seebeck_coefficient_with_scattering_by_density_of_states_microvolt_per_K": {"600 K": -581, "900 K": -474}, "undoped_seebeck_coefficient_by_axis_microvolt_per_K": {"best conducting": {"600 K": -449, "900 K": -364}, "second": {"600 K": 668, "900 K": 481}, "third": {"600 K": -545, "900 K": -316}}, "undoped_conductivity_over_relaxation_time_1e18_per_ohm_m_s": {"600 K": 0.0067, "900 K": 0.12}, "undoped_conductivity_over_relaxation_time_by_axis_1e18_per_ohm_m_s": {"best conducting": {"600 K": 0.017, "900 K": 0.33}, "second": {"600 K": 0.0025, "900 K": 0.033}, "third": {"600 K": 0.00094, "900 K": 0.013}}, "undoped_carriers_of_each_sign_per_cm3": {"600 K": 3.6e+17, "900 K": 8.1e+18}, "fermi_level_below_the_valence_band_top_eV": {"300 K": [-0.16, -0.1, -0.04, 0.04], "600 K": [-0.37, -0.25, -0.13, 0.0], "900 K": [-0.44, -0.4, -0.25, -0.06]}, "conductivity_mass_in_electron_masses": {"300 K": [3.0, 3.0, 3.0, 3.8], "600 K": [5.3, 5.3, 5.4, 6.4], "900 K": [8.3, 8.3, 8.4, 9.4]}, "seebeck_mass_in_electron_masses": {"300 K": [4.7, 4.7, 4.6, 3.8], "600 K": [3.9, 3.9, 3.9, 3.6], "900 K": [3.6, 3.6, 3.5, 3.4]}, "highest_power_factor_over_relaxation_time_1e10_W_per_m_K2_s": {"300 K": 11, "600 K": 13, "900 K": 13}, "doping_at_that_power_factor_per_cm3": {"300 K": 4e+20, "600 K": 7e+20, "900 K": 1e+21}, "seebeck_coefficient_at_that_power_factor_microvolt_per_K": {"300 K": 185, "600 K": 193, "900 K": 205}, "gap_of_these_bands_eV": 0.79}, "ground_state": {"method": "r²SCAN", "program": "dft", "energy_above_hull_meV_per_atom": 4, "magnetic_order": "none"}, "notes_on_the_results": {"notes": ["The undoped crystal's own electrons and holes change the coefficient by 10 μV/K or more up to 10¹⁸ per cm³ at 600 K and up to 10²⁰ at 900 K, and the second set's often at heavier doping and lower temperature too. Those values, of which some even have their sign reversed, hang on the gap, and on giving electrons and holes the same relaxation time. r²SCAN usually makes a gap too narrow. HSE06 gives these bands a gap of 1.87 eV.", "The bands have a gap of 0.79 eV, against a gap of 0.82 eV without spin–orbit coupling.", "Within 0.3 eV of their top, the valence bands have maxima at a point near k = (0.99, 0.29, −0.51) (2 valleys), at the zone-boundary point k = (1, 0, −0.5) (one valley, 0.14 eV lower) and at a point near k = (0.14, 0.42, −0.47) (2 valleys, 0.17 eV lower). Here k is in the reciprocal axes of the conventional cell. Valleys with a barrier of under 15 meV between them count as one.", "The undoped values hang on the gap, and the coefficient above all on the assumption that electrons and holes have the same relaxation time. At 300 K the gap is too wide for the sums to give them.", "The values without an axis are for grains of all orientations side by side. In so low a symmetry the axes are the conductivity's principal ones, which are found anew at each doping and temperature. It can conduct under 5% as well along the third as it does at best, so the coefficient there is of little use, and a few carriers of the other sign can set it.", "The highest power factor is sought among the dopings of 10¹⁷ to 10²¹ per cm³ that give the coefficient the carriers' own sign, and leave the Fermi level within 0.5 eV of the gap. At 900 K it is still rising at one of those limits."]}, "run_times": {"this_property": ["r²SCAN+SOC single point with band energies, 2 runs (17 atoms, 96 k-points): 25 s (bands at 60 k-points) and 51 s (bands at 194 k-points) on 16 vCPUs (AMD EPYC).", "BoltzTraP2, band interpolation and Boltzmann transport (17 atoms, 10 bands, 214 irreducible k-points): 3 s on 4 vCPUs (AMD EPYC).", "BoltzTraP2, band interpolation and search for valleys (17 atoms, 10 bands, 214 irreducible k-points): 2 s on 4 vCPUs (AMD EPYC).", "Together these used 21 vCPU-minutes."]}}